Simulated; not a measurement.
{"formula": "La2Rh6GeB", "space_group": "Pmmn", "property": "orbital make-up of the electronic states", "method": {"name": "r²SCAN, with Löwdin's projections of the states", "program": "our DFT code", "known_error": "In our tests on 61 crystals, our DFT code and VASP agreed within 0.05 eV on a centre and 1 point on a share nine times in ten, but another choice of orbitals often changes a share by 10 to 60% of itself, and typically moves a centre by 0.1 eV, or by 0.3 for an early metal's d and 0.7 for a metal's p."}, "notes": ["Our DFT code projects the states on free atoms' orbitals, made orthogonal by Löwdin's method, and our own script averages over energy, so counts and shares are approximate.", "A shell's centre is the mean energy of the middle 80% of its filled states, over all its element's atoms, and its marks are the means around their 10% and 90% points. Its count includes its share of the bonds, so a formally empty shell has one too.", "Energies are from the Fermi level, and states are counted down to −12 eV, or −17 for La 5d, Ge 4s, Ge 4p and B 2p. A shell may have gaps between its marks, so its centre is a mean and needn't be a level. Weight in a distant band can pull a mark far out, and the centre too.", "Densities of states are of both spins, and are converged to about 5%, except beside narrow peaks and in dips. Those at the Fermi level are averaged over about 0.1 eV, so beside a steep edge they take in its tail.", "The rest of the states lies in shells that aren't named, such as most elements' outer s, or in no orbital, as between the atoms. Most metals' empty p shells aren't projected on, so their neighbours' counts and shares take in part of that weight.", "The d shell of La is wide enough to take in part of the neighbours' states, so its weight in the filled states and at the Fermi level can be too high.", "The f shell of La is empty in the free atom, so its count is mixed in from other states, and its weight in the filled states and at the Fermi level depends much on the projection."], "values": {"filled_shells": {"La 5d": {"electrons_per_atom": 2.0, "centre_eV": -2.5, "lower_mark_eV": -4.9, "upper_mark_eV": -0.8}, "La 4f": {"electrons_per_atom": 0.2, "centre_eV": -1.76, "lower_mark_eV": -3.7, "upper_mark_eV": -0.6}, "Rh 4d": {"electrons_per_atom": 8.3, "centre_eV": -2.21, "lower_mark_eV": -4.4, "upper_mark_eV": -0.7}, "Ge 4s": {"electrons_per_atom": 1.3, "centre_eV": -9.62, "lower_mark_eV": -10.3, "upper_mark_eV": -6.0}, "Ge 4p": {"electrons_per_atom": 2.8, "centre_eV": -3.7, "lower_mark_eV": -5.5, "upper_mark_eV": -1.2}, "B 2p": {"electrons_per_atom": 2.3, "centre_eV": -4.43, "lower_mark_eV": -5.6, "upper_mark_eV": -1.5}}, "states_at_the_fermi_level_per_eV_per_atom": 0.54, "mean_states_per_eV_per_atom_in_ranges_from_the_fermi_level": {"−1.5 to 0 eV": 1.28, "−0.3 to 0 eV": 0.76, "0 to 0.3 eV": 0.27, "0 to 1.5 eV": 0.43}, "shares_at_the_fermi_level_percent": {"Rh 4d": 83, "La 5d": 5, "Ge 4p": 2, "B 2p": 2, "La 4f": 1, "the rest": 7}, "states_at_the_fermi_level_per_eV_per_atom_of_its_element": {"La 5d": 0.13, "La 4f": 0.02, "Rh 4d": 0.75, "Ge 4s": 0.008, "Ge 4p": 0.13, "B 2p": 0.09}}, "structure": {"origin_choice": 2, "cell": {"a": 6.517, "b": 8.667, "c": 6.083}, "sites": [["La", "4e", 0.25, 0.5048, 0.2355], ["Rh", "4e", 0.25, 0.5156, 0.7054], ["Rh", "4f", 0.0235, 0.25, 0.5041], ["Rh", "4f", 0.5447, 0.25, 0.0481], ["Ge", "2a", 0.25, 0.25, 0.8262], ["B", "2b", 0.25, 0.75, 0.667]], "relaxed_in": "r²SCAN", "starting_structure": "a calculated one from the Alexandria database"}, "ground_state": {"method": "r²SCAN", "program": "our DFT code", "energy_above_hull_meV_per_atom": 82, "magnetic_order": "none"}, "notes_on_the_results": {"notes": ["Within 1.5 eV of the Fermi level the density of states, per eV and atom and averaged over about 0.1 eV, is highest (2.28) at −1.20 eV. Within 1.5 eV of the Fermi level it is lowest (0.17) at +0.25 eV."]}, "run_times": {"this_property": ["Our DFT code, r²SCAN single point with density of states (20 atoms, 144 k-points, 880-point k-mesh for the density of states): 56 s on 16 vCPUs (AMD EPYC)."]}}